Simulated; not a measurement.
{"formula": "BaPtGe2Si", "space_group": "I4mm", "property": "optical response and colour of a metal", "method": {"name": "r²SCAN", "program": "dft", "known_error": "In our tests on 21 metals, its reflectance near 633 nm missed the measured one by 4 percentage points in the median, but by 19 to 28 in copper, TiN and AuAl₂, and in an earlier test by 38 in VN."}, "notes": ["The spectrum is that of independent particles, without local fields or spin–orbit coupling. The free electrons' damping isn't calculated, but taken as 0.1 eV. The transitions between bands are smeared by 0.1 eV, and their lifetimes, which would smooth peaks and dips, are left out.", "A reflectance is a flat surface's at normal incidence, and the colour is that of its mirror reflection in daylight. They and ε are means over polarisations. The film is free-standing and has that mean ε, and the sunlight is AM1.5G. The sphere is far smaller than the wavelength, and a value for a range is a mean over photon energy. The dip is the lowest clear local minimum from 390 to 750 nm, and its place is only rough.", "The lowest plasmon is taken as the first energy at which ε₁ rises through zero with an ε₂ under 2, or under 5 if that zero is sharp. The strongest peak of energy loss can lie far higher. Over 8 eV ε₁ often grazes zero, so the plasmon can be many eV wide, and another zero could have counted. Its energy hasn't been tested against measurement."], "values": {"unscreened_plasma_energy_of_free_electrons_eV": 4.9, "least_unscreened_plasma_energy_over_polarisations_eV": 4.31, "polarisation_of_plasmon_and_onset": "across c", "lowest_plasmon_eV": 12.97, "interband_onset_eV": null, "reflectance_percent": {"450 nm": 48, "550 nm": 45, "633 nm": 50, "650 nm": 50}, "permittivity_at_633_nm": {"ε1": 0.79, "ε2": 15}, "dip_in_reflectance": {"wavelength_nm": 540, "reflectance_percent": 45}, "interband_ε2": {"0.5 eV": 57, "0.75 eV": 24, "1 eV": 29, "1.25 eV": 26, "1.5 eV": 14, "2 eV": 15, "3 eV": 17, "5 eV": 8.0}, "colour_CIELAB": {"L*": 74, "a*": 3, "b*": -2, "C*": 4}, "sunlight_absorbed_by_an_opaque_piece_percent": 44, "daylight_through_a_10_nm_film_percent": 30, "width_of_hyperbolic_range_eV": 0.0, "absorption_of_a_small_sphere_in_water_um2_per_um3": {"400 to 700 nm": 14, "700 to 1350 nm": 6.3}, "mean_interband_ε2_from_800_to_2500_nm": 27}, "structure": {"cell": {"a": 4.554, "c": 10.095}, "sites": [["Ba", "2a", 0, 0, 0], ["Pt", "2a", 0, 0, 0.3597], ["Ge", "4b", 0, 0.5, 0.2445], ["Si", "2a", 0, 0, 0.6015]], "relaxed_in": "r²SCAN", "starting_structure": "a calculated one from the Open Quantum Materials Database"}, "ground_state": {"method": "r²SCAN", "program": "dft", "energy_above_hull_meV_per_atom": 54, "magnetic_order": "none"}, "notes_on_the_results": {"notes": ["The free electrons' plasma energy is 4.90 eV (5.2 across c and 4.3 along c). The plasmon is given for light polarised across c, where the crystal conducts best. That polarisation's ε₁ first rises through zero at 2.21 eV, but with an ε₂ of 14 that is too damped to count as a plasmon. The lowest zero that is sharp, or has little loss, is the plasmon at 12.97 eV.", "Up to 8 eV, the mean ε₂ of the transitions between bands has local peaks of 32 at 1.1 eV and 17 at 2.9 eV. For light polarised across c, the ε₂ of the transitions between bands is already over 1 at 0.3 eV, the lowest energy that is looked at, so no onset is given. A clear window, in which it stays under 1 just above the plasmon, is looked for only where the plasmon lies under 5 eV.", "At 633 nm, by axis, ε is −2.3 + 16i across c and 7.0 + 14i along c. Depending on the polarisation, it reflects 53% across c and 42% along c, a contrast of 11 points.", "The absorption of a small sphere of it in water has no strong, clear peak between 0.5 and 5 eV, but rises to 67 μm² per μm³ by 5 eV. The sphere's plasmon needs ε₁ near −3.5 and a small ε₂.", "From 1.00 eV to 2.21 eV, ε₁ is negative for one polarisation and positive for another, and that is the widest of several such stretches. But to count as hyperbolic it has to be larger in size than ε₂ in both, and no such range is 0.05 eV wide. Within that stretch it comes nearest at 1.51 eV, where ε is −11 + 16i across c and 8.7 + 12i along c."]}, "run_times": {"this_property": ["r²SCAN single point with independent-particle optics (5 atoms, 600 k-points, 72 bands, k·p interpolation between the k-points): 49 s on 4 vCPUs (AMD EPYC)."]}}